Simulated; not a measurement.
{"formula": "RbPaS3", "space_group": "Pm-3m", "property": "point defect", "of": {"defect": "interstitial S"}, "method": {"name": "HSE06 supercell at one k-point, with the atoms held where r²SCAN+rVV10 left them after a search in PBEsol, and corrected for its size", "program": "VASP 6.6.1, with our DFT code for the band gap and the permittivities, and pydefect 0.10.1 for the correction"}, "notes": ["Charges from 0 to −2 were calculated, in a supercell of 50 atoms whose images lie 11.7 Å apart. There, at one mean-value k-point, away from Γ, VASP relaxed nine defect structures with PBEsol, and then, with r²SCAN+rVV10, the best at each charge that the defect held. A relaxation stops, often at its first step in the second functional, once it is predicted to gain under 4 meV more in the first or 8 meV in the second, and that gain is counted. One that runs out of steps may have up to 50 meV left. The size correction (after Kumagai and Oba) uses a static permittivity of 26.", "Only its likeliest places were calculated, so a lower one may have been missed. Only the nearest neighbours are listed, so longer bonds may be left out.", "The remaining notes are on the crystal's structure and ground state.", "Few compounds of Pa have been made, so a missing competing phase is likelier than usual.", "The gap in r²SCAN+rVV10 is typically 20 to 30% too narrow, by our tests.", "With spin–orbit coupling a gap in r²SCAN+rVV10 is usually too narrow, so it needn't be nearer the real one than the gap without."], "values": {"host_band_gap_eV": 2.12, "stable_charges": [0, -2], "further_charges_may_be_stable": true, "transition_levels": [{"charges": "0/-2", "above_valence_band_eV": 1.71, "below_conduction_band_eV": 0.42}]}, "structure": {"cell": {"a": 5.238}, "sites": [["Rb", "1a", 0, 0, 0], ["Pa", "1b", 0.5, 0.5, 0.5], ["S", "3c", 0, 0.5, 0.5]], "relaxed_in": "r²SCAN+rVV10", "starting_structure": "a calculated one from the Open Quantum Materials Database"}, "ground_state": {"method": "r²SCAN+rVV10", "program": "our DFT code", "energy_above_hull_meV_per_atom": 0, "magnetic_order": "none"}, "notes_on_the_results": {"notes": ["VASP then ran HSE06 on three of the defect's structures and on the perfect cell, with the atoms held. Those are the states that were stable in r²SCAN or might become so, and the hybrid hasn't tested any other charge. The valence-band top is the perfect cell's highest level, moved by r²SCAN's step from its k-point to the true top, and the gap of 2.1 eV is HSE06's by our DFT code. These values leave out spin–orbit coupling, which narrows the ground state's gap by 0.28 eV.", "As the Fermi level rises through the gap, the defect's charge goes from 0 to −2. (0/−2) lies 1.71 eV above the valence-band top and 0.42 eV below the conduction-band bottom. It takes more than one electron at once (negative U), and there the charge −1 lies 0.38 eV higher. No positive state was found to be stable in the gap.", "Counting from the valence-band top, the study from r²SCAN+rVV10's energies, in the same gap, has (0/−2) at 1.60 eV.", "At a charge of −2, it has 2 Pa at 2.63 Å, 3 S at 3.04 to 3.17 Å and 2 Rb at 3.18 to 3.21 Å, and one S atom has moved 1.5 Å away from it. At a charge of 0, it has 1 S at 2.06 Å, and one S atom has moved 1.0 Å away from it.", "Much of the conduction-band bottom lies on Pa, whose 5f levels r²SCAN+rVV10 misplaces, so the defect's levels are less sure than usual. No run was made at a positive charge, since the search stops where PBEsol shows no level of the defect's own for more holes, so such a state isn't ruled out. Not every starting structure settled in the search for a distortion that traps a hole at a charge of −2, so a lower state at a charge of −1 may have been missed."], "on_the_method": {"known_error": "This sort of defect wasn't checked systematically, but donors' levels deeper than 0.1 eV were 0.3 eV from measured ones on average, and anion vacancies' 0.5 eV."}}, "run_times": {"this_property": ["Our DFT code, r²SCAN single point, 2 runs (5 atoms): 4 s (54 k-points) and 6 s (256 k-points) on 4 vCPUs (AMD EPYC).", "Our DFT code, r²SCAN single point with band energies, 3 runs (5 atoms): from 4 s (54 k-points, bands at 9 k-points) to 6 s (128 k-points, bands at 4 k-points) on 4 vCPUs, summing to 16 s.", "Our DFT code, HSE06 single point (5 atoms, 54 k-points): 8 s on 16 vCPUs (Intel Xeon).", "Our DFT code, r²SCAN DFPT Γ-point phonons, permittivity and Born charges with their ground state (5 atoms, 5×5×5 k-mesh, 6×6×6 k-mesh for the field's response in a reduced basis, 10×10×10 k-mesh for the sum of the electric susceptibility): 2.3 min on 4 vCPUs (Intel Xeon).", "pydefect, finite-size charge corrections, 17 runs: 2 to 4 s each on 4 vCPUs (AMD EPYC), summing to 40 s.", "Its runs, timed or not, include those on the perfect crystal, and the semilocal search for the defect's structures."]}}